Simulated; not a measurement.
{"formula": "ScFeZn11", "space_group": "C2/m", "property": "magnetic moments under pressure", "method": {"name": "r²SCAN, from cells of slightly less and more volume with the shape and atoms relaxed, at 0 K", "program": "dft", "known_error": "In our tests of r²SCAN on three strongly magnetic metals, the net moment's fall with pressure was within 12% of the measured one in two of them, but three times too small in YFe₂, and in 29 crystals whose d ln m/d ln V was 1 or more, another meta-GGA found no magnetic order in half, and typically differed by a factor of two in the rest."}, "notes": ["The remaining notes are on the crystal's structure and ground state.", "r²SCAN puts the magnetic metals Cr, Fe and Co too low in energy beside many of their compounds, so one that has been made can seem unstable, most of all where that element is among its competing phases.", "r²SCAN can give a metal moments that are too large, or that the real one lacks, and can choose the wrong order."], "structure": {"cell": {"a": 5.033, "b": 12.287, "c": 6.618, "beta": 112.31}, "sites": [["Sc", "2a", 0, 0, 0], ["Fe", "2c", 0, 0, 0.5], ["Zn", "2d", 0, 0.5, 0.5], ["Zn", "4e", 0.25, 0.25, 0], ["Zn", "8j", 0.1143, 0.3933, 0.2159], ["Zn", "8j", 0.1651, 0.1727, 0.3522]], "relaxed_in": "r²SCAN", "starting_structure": "a calculated one from the Alexandria database"}, "values": {"log_moment_slope_with_log_volume": 0.75, "hydrostatic_bulk_modulus_GPa": 98.6}, "ground_state": {"method": "r²SCAN", "program": "dft", "energy_above_hull_meV_per_atom": 33, "magnetic_order": "antiferromagnetic"}, "notes_on_the_results": {"notes": ["With 2% less and more volume (steps of 0.02 in ln V), and the shape and atoms relaxed, in the same magnetic order, the pressure changes by +2.07 and −1.88 GPa, which is a bulk modulus of 98.6 GPa. Each 1% of volume changes a by 0.39%, b by 0.31% and c by 0.31%, and the angles too.", "The integral of the spin density's size, which is 0.27 μB per atom, changes by −1.53% when squeezed and by +1.49% when stretched, so d ln m/d ln V is 0.75."]}, "run_times": {"this_property": ["r²SCAN relaxation in a fixed cell, 7 runs (26 atoms, 240 k-points, spin-polarised): from 53 s (1 step) to 1.7 min (3 steps) on 16 vCPUs (AMD EPYC), summing to 9.6 min."]}}